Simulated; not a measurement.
{"molecule": "W(CO)2", "what": "How dicarbonyltungsten ionises, takes up an electron and breaks into ions, in the gas", "formula": "C2O2W", "ligands": {"CO": "carbonyl"}, "about": "Each species is calculated as one molecule in vacuum, in its lowest form found. Molecules are chosen to fill series, and some have never been made.", "series": ["The ions of M(CO)2, in the gas", "The ions of W(CO)L (L neutral), in the gas", "The ions of WL2 (L neutral), in the gas", "The ions of W(CO)ₙ, in the gas", "Ions by the loss of CO from M(CO)2, in the gas", "Ions by the loss of CO from W(CO)L (L neutral), in the gas", "Ions by the loss of L from W(CO)L (L neutral), in the gas", "Ions by the loss of L from WL2 (L neutral), in the gas", "Ions by the loss of CO from W(CO)ₙ, in the gas"], "method": {"program": "PySCF 2.15.1, with density fitting. Our own code converges most of its orbitals, by direct minimisation, moves the atoms, and does some of its sums in a faster order.", "structures": "Relaxed in ωB97X-D3(BJ) and def2-TZVP (def2-SVP on C and H past 12 atoms), with core potentials beyond Kr, and with diffuse s and p functions for an anion. Differences of its forces gave the harmonic vibrations. Hirshfeld's charges and spins rest on spherical, spin-restricted Hartree–Fock atoms in their ground configurations, with fractional fillings.", "search": "A neutral's shapes, conformers and spins were searched with the learned potential OrbMol-v2, and then with DFT. Each ion was relaxed in its likely spins, first in def2-SVP, from the neutral's structure, from forms that the potential proposed and, with up to 8 atoms, from stretched and bent ones. It's the lowest form that any start reached, even if its bonds changed. Other isomers weren't searched for, and may lie lower.", "energies": "Differences of single points on those structures, with all electrons and scalar relativity (X2C), in x2c-TZVPPall with diffuse s, p and d functions (on H, x2c-TZVPall with a diffuse s). Each electronic state is the lowest found in ωB97X-D3(BJ), and the other methods start from it. Open shells are unrestricted, and so is a singlet where that was found to lower it. The main method is ωB97M-V, whose VV10 term is added after convergence, and B2GP-PLYP is a double hybrid. Each species has the spin that is lowest in ωB97M-V, unless all three other functionals put another lower. PBE0, and r²SCAN more so, tend to spread a hole or an extra electron too widely, which makes such ions too stable. An anion counts only if it holds its electron, in ωB97M-V and at its own structure, since the energy of one that doesn't depends on the basis.", "CCSD(T)": "On BHandHLYP's determinant of the same state, in x2c-QZVPPall with diffuse s to f functions (on H, x2c-TZVPPall with diffuse s and p). The empty orbitals are cut to the natural ones with fillings over about 10⁻⁴, and MP2 adds the rest. The valence is correlated, with the outer core of groups 1 to 12 and the filled d shell of groups 13 and 14. It isn't extrapolated to a complete basis.", "shared_terms": "Every method's value includes the same spin–orbit shift, from two-component X2C with Boettger's screening, in a split-valence basis, with 30% exact and 70% non-collinear Slater exchange, whose spin part is scaled where a transition metal's spin would otherwise change. In tests that scaling itself lowered a state by up to 0.14 eV (2% of an ionisation energy), and which states had it isn't recorded. The shift can also miss much of a degenerate level's lowering, which matters most in small radicals of heavy metals. Adiabatic values and thresholds are for 0 K, with the same unscaled zero-point energies. Vertical ones have none. An affinity is positive where the anion lies below the neutral.", "neutrals_whose_search_was_refined_in_PBE0-D3(BJ)_in_dft": ["W(CO)2", "CO"]}, "checks_against_measurements": ["On 24 measured vertical ionisation energies of transition metals' compounds (d⁰ and d¹⁰ halides and oxides, metallocenes and two carbonyls), ωB97M-V is off by a mean of 0.22 eV (2.3%), which passes the limit of 5% that was set beforehand, as do its trends. It had no case like this one, so this counts as unchecked.", "On 23 measured adiabatic ionisation energies of transition metals' compounds (small oxides, carbonyls, Cp compounds and three monofluorides), ωB97M-V is off by a mean of 0.22 eV (2.9%), which passes the limit of 5% that was set beforehand, as do its trends. It had no case like this one, so this counts as unchecked.", "On 36 measured adiabatic electron affinities of transition metals' compounds (mostly oxides and carbonyls, with only two halides), ωB97M-V is off by a mean of 0.20 eV (9.8%), which passes the limit of 12% that was set beforehand, as do its trends. Its mean signed error is -5.6%, and its largest is 0.82 eV. Its differences between related molecules are 32% off, and 71 of the 72 that are clearly not zero have the right sign. The other methods' mean errors are PBE0-D3(BJ) 9.5% on 36, r²SCAN-D4 10.7% on 36, B2GP-PLYP-D3(BJ) 18.5% on 36, CCSD(T) 4.9% on 30.", "On 14 measured vertical detachment energies (two thirds of them of metal halides' closed-shell anions), ωB97M-V is off by a mean of 0.13 eV (2.7%), but that is too few to judge. It gave no value for 1 more. Its mean signed error is -2.0%, and its largest is 0.22 eV. Its differences between related molecules are 17% off, and 5 of the 5 that are clearly not zero have the right sign. The other methods' mean errors are PBE0-D3(BJ) 11.1% on 14, r²SCAN-D4 15.0% on 14, B2GP-PLYP-D3(BJ) 5.4% on 14, CCSD(T) 1.2% on 14.", "On 16 measured thresholds of dissociative ionisation (of halomethanes, three hydrides and three carbonyls), ωB97M-V is off by a mean of 0.25 eV (2.1%), which passes the limit of 3% that was set beforehand, as do its trends. It had no case like this one, so this counts as unchecked.", "Vertical affinities and the other thresholds have no check of their own."], "check_of_the_search": "120 of these molecules, of up to 25 atoms, were drawn at random and calculated again from other starts, with twice the search. Of 63 main-group ones, 59 kept their ionisation energies and adiabatic affinity within 0.05 eV (about 0.5% of an ionisation energy), and in 1 a value changed by over 0.2 eV or only one search found the ion. Of 57 with a transition metal, 54 kept their ionisation energies and adiabatic affinity within 0.05 eV (about 0.5% of an ionisation energy), and in none a value changed by over 0.2 eV or only one search found the ion.", "check_in_a_second_code": "Psi4 1.11 repeated ωB97M-V's single points for 56 small molecules drawn at random, from its own first guess and with no search for the electronic state. Of 99 adiabatic ionisation energies and affinities, 88 agree within 0.02 eV (about 0.2% of an ionisation energy, or 1% of an affinity), and 9 differ by over 0.1 eV. In 8 of those Psi4's total energies are the higher, as they would be if it stopped in a higher state. The median difference is 0.3 meV. ", "doubts": ["Some of these results are doubtful; see the notes after them."], "ionisation": {"vertical_ionisation_energy": {"eV": {"ωB97M-V": 7.41, "PBE0-D3(BJ)": 7.59, "r²SCAN-D4": 7.68, "B2GP-PLYP-D3(BJ)": 7.72, "CCSD(T)": 7.58}, "agreement": "They agree on its sign, and span 0.31 eV (4% of ωB97M-V's).", "of_which_eV": {"spin–orbit": 0.01}}, "adiabatic_ionisation_energy": {"eV": {"ωB97M-V": 7.09, "PBE0-D3(BJ)": 7.36, "r²SCAN-D4": 7.5, "B2GP-PLYP-D3(BJ)": 7.48, "CCSD(T)": 7.34}, "agreement": "They agree on its sign, and span 0.41 eV (6% of ωB97M-V's).", "of_which_eV": {"zero-point": 0.0, "spin–orbit": 0.03}}, "the_ion's_relaxation_from_the_neutral's_structure_in_ωB97M-V_eV": -0.33, "the_orbital_that_is_emptied_in_ωB97M-V": {"percent_on": {"W 5d": 68, "O 2p": 19, "C 2p": 11}, "rms_radius_Å": 1.7, "without_that_electron_it_is_a": "quartet"}}, "attachment": {"vertical_electron_affinity": {"eV": {"ωB97M-V": 1.52, "PBE0-D3(BJ)": 1.55, "r²SCAN-D4": 1.58, "B2GP-PLYP-D3(BJ)": 1.55, "CCSD(T)": 1.72}, "agreement": "They agree on its sign, and span 0.20 eV (13% of ωB97M-V's).", "of_which_eV": {"spin–orbit": 0.03}}, "adiabatic_electron_affinity": {"eV": {"ωB97M-V": 1.56, "PBE0-D3(BJ)": 1.6, "r²SCAN-D4": 1.65, "B2GP-PLYP-D3(BJ)": 1.63, "CCSD(T)": 1.79}, "agreement": "They agree on its sign, and span 0.23 eV (15% of ωB97M-V's).", "of_which_eV": {"zero-point": 0.01, "spin–orbit": 0.03}}, "anion's_vertical_detachment_energy": {"eV": {"ωB97M-V": 1.6, "PBE0-D3(BJ)": 1.63, "r²SCAN-D4": 1.66, "B2GP-PLYP-D3(BJ)": 1.63, "CCSD(T)": 1.79}, "agreement": "They agree on its sign, and span 0.19 eV (12% of ωB97M-V's).", "of_which_eV": {"spin–orbit": 0.03}}, "the_ion's_relaxation_from_the_neutral's_structure_in_ωB97M-V_eV": -0.03, "the_extra_electron's_orbital_in_the_relaxed_anion_in_ωB97M-V": {"percent_on": {"W 6s": 56, "W 5d": 14, "C 2s": 8, "beyond the free atoms' filled and partly filled shells": 22}, "rms_radius_Å": 2.1, "without_that_electron_it_is_a": "triplet"}}, "breaking": {"a_threshold_is": "The least energy that an electron has to bring, for two parts at rest in their lowest forms. An ion can appear later than that, since no barrier or rate of breaking is calculated, and attachment happens only at the molecule's resonances, which aren't calculated either. A negative threshold means that the step gives out energy. To break a bond into neutrals or an ion pair, an electron usually has to excite the molecule first, which can take several eV more than the energy given. Only the breaks that are listed were calculated, and another, such as one within a ligand or the loss of H2 or HX, may need less.", "breaks": [{"parts": [{"species": "W(CO)", "name": "carbonyltungsten", "spins": {"W(CO)": "quintet"}, "notes": ["Its ions weren't calculated here."]}, {"species": "CO", "name": "carbon monoxide", "spins": {"CO": "singlet", "CO⁺": "doublet"}, "in_ωB97M-V_eV": {"adiabatic ionisation energy": 14.21}, "notes": ["No form of CO⁻ was found that holds its electron and lies less than 1 eV above CO, in ωB97X-D3(BJ) and without zero-point energy."]}], "thresholds": [{"bond dissociation energy at 0 K": "W(CO)2 → W(CO) + CO", "eV": {"ωB97M-V": 2.02, "PBE0-D3(BJ)": 2.32, "r²SCAN-D4": 2.46, "B2GP-PLYP-D3(BJ)": 2.58, "CCSD(T)": 2.09}, "agreement": "They agree on its sign, and span 0.56 eV (28% of ωB97M-V's).", "of_which_eV": {"zero-point": -0.1, "spin–orbit": 0.0}}, {"dissociative ionisation": "e⁻ + W(CO)2 → W(CO) + CO⁺ + 2 e⁻", "eV": {"ωB97M-V": 16.23, "PBE0-D3(BJ)": 16.29, "r²SCAN-D4": 16.3, "B2GP-PLYP-D3(BJ)": 16.6, "CCSD(T)": 16.09}, "agreement": "They agree on its sign, and span 0.51 eV (3% of ωB97M-V's).", "of_which_eV": {"zero-point": -0.09, "spin–orbit": 0.0}, "dissociation_energy_of_W(CO)2⁺_into_these_in_ωB97M-V_eV": 9.14}]}], "notes": ["Some or all of the channels that give an ion of W(CO) are missing here, and they may need much less than those given."]}, "structures": [{"species": "W(CO)2", "spin": "triplet", "⟨S²⟩_in_ωB97M-V": 2.01, "spins_relaxed": ["singlet", "triplet"], "electronic_energies_of_other_low_spins_over_this_one_eV": {"singlet": {"ωB97M-V": 0.26, "PBE0-D3(BJ)": 0.32, "r²SCAN-D4": 0.2, "B2GP-PLYP-D3(BJ)": 0.31, "note": "This is a mixture of spins (⟨S²⟩ is 1.03 in ωB97M-V), so the pure singlet's gap may differ much. It's probably about twice as large."}}, "in_ωB97X-D3(BJ)": {"parts": [{"part": "W", "count": 1, "Hirshfeld_charge_e": 0.33, "Hirshfeld_spin": 1.82}, {"part": "CO", "count": 2, "distances_Å": {"W–C": 1.908}, "Hirshfeld_charge_e": -0.17, "Hirshfeld_spin": 0.09}], "angles_degrees": {"C–W–C": [75]}, "zero_point_energy_eV": 0.438, "harmonic_wavenumbers_cm⁻¹": "110 407 428 467 503 539 628 1927 2049", "atoms_Å": "W 0.000 0.000 0.000; C -1.312 -0.018 1.385; O -2.128 0.021 2.206; C -1.008 1.598 -0.264; O -1.652 2.554 -0.378"}}, {"species": "W(CO)2⁺", "spin": "quartet", "⟨S²⟩_in_ωB97M-V": 3.76, "spins_relaxed": ["doublet", "quartet", "sextet"], "electronic_energies_of_other_low_spins_over_this_one_eV": {"sextet": {"ωB97M-V": 0.06, "PBE0-D3(BJ)": 0.23, "r²SCAN-D4": 0.32, "B2GP-PLYP-D3(BJ)": 0.21}, "doublet": {"ωB97M-V": 0.57, "PBE0-D3(BJ)": 0.6, "r²SCAN-D4": 0.48, "B2GP-PLYP-D3(BJ)": 0.52, "note": "This is a mixture of spins (⟨S²⟩ is 1.63 in ωB97M-V), so the pure doublet's gap may differ much."}}, "starts_relaxed": {"by the learned potential": 42, "by DFT": 16}, "in_ωB97X-D3(BJ)": {"parts": [{"part": "W", "count": 1, "Hirshfeld_charge_e": 0.76, "Hirshfeld_spin": 2.64}, {"part": "CO", "count": 2, "distances_Å": {"W–C": 1.988}, "Hirshfeld_charge_e": 0.12, "Hirshfeld_spin": 0.18}], "angles_degrees": {"C–W–C": [88]}, "zero_point_energy_eV": 0.434, "harmonic_wavenumbers_cm⁻¹": "95 350 359 400 428 447 580 2145 2205", "atoms_Å": "W 0.000 0.000 0.000; C -1.043 -0.391 1.647; O -1.645 -0.589 2.584; C -0.677 1.866 0.115; O -1.076 2.921 0.202"}}, {"species": "W(CO)2⁻", "spin": "doublet", "⟨S²⟩_in_ωB97M-V": 1.28, "spins_relaxed": ["doublet", "quartet", "sextet"], "electronic_energies_of_other_low_spins_over_this_one_eV": {"quartet": {"ωB97M-V": 0.32, "PBE0-D3(BJ)": 0.22, "r²SCAN-D4": 0.26, "B2GP-PLYP-D3(BJ)": 0.29}}, "starts_relaxed": {"by the learned potential": 42, "by DFT": 13}, "in_ωB97X-D3(BJ)": {"parts": [{"part": "W", "count": 1, "Hirshfeld_charge_e": -0.3, "Hirshfeld_spin": 0.72}, {"part": "CO", "count": 2, "distances_Å": {"W–C": 1.902}, "Hirshfeld_charge_e": -0.35, "Hirshfeld_spin": 0.14}], "angles_degrees": {"C–W–C": [73]}, "zero_point_energy_eV": 0.426, "harmonic_wavenumbers_cm⁻¹": "110 412 428 469 524 550 656 1794 1932", "atoms_Å": "W 0.000 0.000 0.000; C -1.304 0.015 1.385; O -2.128 0.070 2.225; C -1.018 1.590 -0.232; O -1.676 2.562 -0.334"}}], "notes_on_the_results": {"doubts": ["The sextet of W(CO)2⁺ lies too close to its quartet to be sure of its spin.", "In ωB97M-V, W(CO)2⁻ is a mixture of spins (⟨S²⟩ is 1.28, against 0.75 for a pure doublet), and no energy is corrected for that.", "The triplet of W(CO) lies too close to its quintet to be sure of its spin.", "In ωB97M-V, W(CO)2⁻ at the neutral's structure is a mixture of spins (⟨S²⟩ is 1.27, against 0.75 for a pure doublet), and no energy is corrected for that."]}, "run_times": ["ωB97X-D3(BJ) relaxations of a neutral species, with its vibrations, and its single points in four functionals and with spin–orbit coupling, and its ions at that structure, its Hartree–Fock orbitals and its dipole in small fields, in PySCF, 2 runs (2 to 5 atoms): 21 to 1,325 s each on 4 vCPUs (AMD EPYC).", "CCSD(T) in a quadruple-zeta basis, in PySCF, 6 runs (5 atoms): 447 to 669 s each on 16 vCPUs (AMD EPYC, Intel Xeon).", "search over the ions' shapes, conformers and spins, with the learned potential OrbMol-v2 (5 atoms): 26 s on 4 vCPUs (AMD EPYC).", "ωB97X-D3(BJ) relaxations of a cation, with its vibrations, and its single points in four functionals and with spin–orbit coupling, in PySCF, 2 runs (2 to 5 atoms): 26 to 1,342 s each on 4 vCPUs (AMD EPYC).", "ωB97X-D3(BJ) relaxations of an anion, with its vibrations, and its single points in four functionals and with spin–orbit coupling, in PySCF (5 atoms): 1,804 s on 4 vCPUs (AMD EPYC).", "search over shapes, conformers and spins, with the learned potential OrbMol-v2 (3 atoms): 16 s on 4 vCPUs (AMD EPYC).", "ωB97X-D3(BJ) relaxations of a neutral species, with its vibrations, and its single points in four functionals and with spin–orbit coupling, in PySCF (3 atoms): 781 s on 4 vCPUs (AMD EPYC).", "CCSD(T) in a quadruple-zeta basis, in PySCF (3 atoms): 162 s on 8 vCPUs (Intel Xeon).", "CCSD(T) in a quadruple-zeta basis, in PySCF, 2 runs (2 atoms): 7 to 11 s each on 4 vCPUs (AMD EPYC).", "ωB97X-D3(BJ) relaxations of an anion, in PySCF (2 atoms): 14 s on 4 vCPUs (AMD EPYC)."]}